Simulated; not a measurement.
{"formula": "Rb3CePr2S6", "space_group": "C2/m", "property": "magnetic ground state among collinear orders", "method": {"name": "r²SCAN+rVV10", "program": "our DFT code", "known_error": "On compounds of Ce, Yb and the actinides in our tests, it told rightly whether a magnet has a net moment or is an antiferromagnet in 29 of 41, and gave moments to 30 of 43 that have no magnetic order. Its competing phases and elements may have used any of our builds. Put on one zero, their energies agreed within 0.13 meV per atom in nine of ten, but about one magnetic run in fifty ended in another state."}, "notes": ["The moments are spins alone, and a site's is that within a sphere whose radius is about 0.4 of its atom's shortest bond.", "Pr is calculated as trivalent, with its 4f electrons held in the core, so their moment and levels are left out. Its PAW file is pslibrary's, regenerated with an added f projector that was set by agreement with VASP.", "r²SCAN leaves the 4f electron of trivalent Ce at the Fermi level, which can make an insulator a metal. A partly filled 4f shell has several states in r²SCAN, and a calculation can end in one that is up to 0.1 eV per atom above the lowest.", "Beside the open 4f shell of trivalent Ce, Eu or Yb, the gap in r²SCAN+rVV10 usually opens at the 4f levels, and was 4 to 8 times too narrow in our tests on five oxides.", "The moment on Ce is the spin alone, without the orbital moment, which opposes the spin and is usually larger."], "caution": "Some of these results are doubtful; see the notes after them.", "structure": {"cell": {"a": 7.332, "b": 12.699, "c": 8.004, "beta": 107.78}, "sites": [["Rb", "2a", 0, 0, 0], ["Rb", "4g", 0, 0.3331, 0], ["Ce", "2d", 0, 0.5, 0.5], ["Pr", "4h", 0, 0.1666, 0.5], ["S", "4i", 0.2346, 0, 0.7011], ["S", "8j", 0.2332, 0.3338, 0.7008]], "relaxed_in": "r²SCAN+rVV10", "starting_structure": "a calculated one from the Alexandria database"}, "values": {"magnetic_order_without_the_4f_moments_of_Pr": "ferromagnetic", "kind_of_order_is_decided_in_this_method": false, "net_moment_without_the_4f_moments_of_Pr_μB_per_formula_unit": 1.0, "magnetisation_without_the_4f_moments_of_Pr_T": 0.033, "site_moments_without_the_4f_moments_of_Pr_μB": {"Ce": 0.99}, "list_of_orders": [{"order": "parallel spins", "energy_meV_per_magnetic_atom": 0}, {"order": "spins opposed in none of the Ce–Ce pairs at 7.33 Å and all at 8.00 Å", "energy_meV_per_magnetic_atom": 0.0}, {"order": "spins opposed in 2/3 of the Ce–Ce pairs at 7.33 Å and none at 8.00 Å", "energy_meV_per_magnetic_atom": 0.3}, {"order": "spins opposed in 2/3 of the Ce–Ce pairs at 7.33 Å and all at 8.00 Å", "energy_meV_per_magnetic_atom": 0.3}]}, "ground_state": {"method": "r²SCAN+rVV10", "program": "our DFT code", "energy_above_hull_meV_per_atom": 0}, "notes_on_the_results": {"notes": ["By their coarse meshes of k-points, the list's energies can be several meV off.", "The magnetic order is undecided, since the lowest states are too close to rank with confidence. One of them has opposed spins and no net moment, and the values are for another. The spins lie 7.3 Å or more apart and hardly couple, so they would be paramagnetic at all but the lowest temperatures.", "This is the lowest state found from seven collinear starts. The list's distances and energies, per Ce, are from rougher runs with fewer k-points, on the structure relaxed from parallel spins. With the full k-points, and relaxed only where that promised a gain, the best other state lies within 0.1 meV per Ce of it. The list leaves out the state without moments, which lies at +647."]}}